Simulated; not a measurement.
{"formula": "MgSc2Te4", "space_group": "Fd-3m", "property": "phonon spectrum", "method": {"name": "harmonic phonons by finite displacements in r²SCAN+rVV10", "program": "The DFT code for the forces and phonopy 4.13 for the interpolation, with our own scripts for the force constants and sums", "known_error": "In our tests of r²SCAN on insulators without moments, the highest optical frequency at Γ, without any longitudinal shift, was typically 1.3% from the measured one (91 crystals) and the entropy at 298 K 1.2% (62), with nine in ten within about 6 and 4%, but one soft polar mode was 30% too low."}, "notes": ["The force constants are from frozen waves at 3 distinct wavevectors, on a superlattice that is at least 17 Å across.", "The LO–TO splitting is from Born charges and ε∞ found by perturbation theory with r²SCAN.", "The optical frequencies at Γ are without the shift of the longitudinal modes.", "The sums over the modes are given whether or not the crystal survives to each temperature, and leave out anharmonicity and thermal expansion.", "An instability between the calculated wavevectors could be missed, as could a weak one to a uniform strain.", "The Debye temperature is that of a Debye spectrum with the same mean frequency, and can lie far from the usual one, which rests on the sound waves.", "The dispersion's lines are in the reciprocal axes of the conventional cell, and run from Γ up to the wave that doubles the primitive cell. A point with * is interpolated, which is least sure for the lowest branches, and can make a real mode imaginary. At ζ = 0 the longitudinal modes have their shift for that direction.", "The values leave out spin–orbit coupling.", "The remaining notes are on the crystal's structure and ground state.", "Without spin–orbit coupling, a narrow gap in r²SCAN+rVV10 of a compound of Sb, Te, Hg or Tl can be too wide as well as too narrow.", "With spin–orbit coupling a gap in r²SCAN+rVV10 is usually too narrow, so it needn't be nearer the real one than the gap without."], "structure": {"origin_choice": 2, "cell": {"a": 12.054}, "sites": [["Mg", "8a", 0.125, 0.125, 0.125], ["Sc", "16d", 0.5, 0.5, 0.5], ["Te", "32e", 0.2573, 0.2573, 0.2573]], "relaxed_in": "r²SCAN+rVV10", "starting_structure": "a calculated one, made by putting other elements into a structure from the Materials Project or the Crystallography Open Database and relaxing it with the learned potential PET-OMat"}, "values": {"has_imaginary_modes": false, "highest_frequency_cm-1": 276, "optical_frequencies_at_gamma_cm-1": [51, 51, 51, 57, 57, 57, 73, 73, 87, 87, 87, 91, 91, 94, 94, 94, 117, 117, 117, 130, 155, 173, 173, 173, 174, 174, 174, 174, 174, 235, 235, 235, 250, 250, 250, 255, 258, 258, 258], "highest_longitudinal_frequency_at_gamma_cm-1": 276, "frequencies_at_zone_boundary_cm-1": {"L": [30, 30, 46, 47, 47, 63, 63, 68, 68, 74, 78, 82, 90, 90, 91, 96, 96, 100, 100, 112, 113, 113, 130, 136, 172, 174, 174, 176, 176, 198, 198, 220, 220, 220, 227, 245, 245, 248, 248, 252, 258, 274], "X": [40, 40, 48, 48, 64, 64, 66, 66, 68, 68, 88, 88, 90, 90, 91, 91, 100, 100, 105, 105, 111, 111, 128, 128, 174, 174, 174, 174, 200, 200, 208, 208, 223, 223, 226, 226, 241, 241, 247, 247, 265, 265]}, "dispersion_cm-1": {"(ζ, 0, 0)": {"ζ = 0": [0, 0, 0, 51, 51, 51, 57, 57, 57, 73, 73, 87, 87, 87, 91, 91, 94, 94, 94, 117, 117, 117, 130, 155, 173, 173, 173, 174, 174, 174, 174, 203, 235, 235, 250, 250, 250, 254, 255, 258, 258, 276], "ζ = 1/2*": [28, 28, 46, 49, 49, 56, 63, 63, 66, 69, 70, 89, 90, 91, 91, 94, 94, 96, 98, 113, 113, 113, 131, 142, 173, 174, 174, 174, 182, 185, 185, 209, 232, 232, 239, 243, 246, 246, 253, 253, 258, 272], "ζ = 1": [40, 40, 48, 48, 64, 64, 66, 66, 68, 68, 88, 88, 90, 90, 91, 91, 100, 100, 105, 105, 111, 111, 128, 128, 174, 174, 174, 174, 200, 200, 208, 208, 223, 223, 226, 226, 241, 241, 247, 247, 265, 265]}, "(ζ, ζ, 0)": {"ζ = 0": [0, 0, 0, 51, 51, 51, 57, 57, 57, 73, 73, 87, 87, 87, 91, 91, 94, 94, 94, 117, 117, 117, 130, 155, 173, 173, 173, 174, 174, 174, 174, 203, 235, 235, 250, 250, 250, 254, 255, 258, 258, 276], "ζ = 1/2*": [28, 40, 48, 51, 51, 59, 62, 65, 69, 70, 74, 87, 90, 92, 93, 94, 96, 100, 101, 107, 112, 114, 132, 134, 173, 174, 175, 175, 186, 186, 197, 216, 221, 227, 230, 244, 245, 247, 249, 250, 258, 270], "ζ = 1": [40, 40, 48, 48, 64, 64, 66, 66, 68, 68, 88, 88, 90, 90, 91, 91, 100, 100, 105, 105, 111, 111, 128, 128, 174, 174, 174, 174, 200, 200, 208, 208, 223, 223, 226, 226, 241, 241, 247, 247, 265, 265]}, "(ζ, ζ, ζ)": {"ζ = 0": [0, 0, 0, 51, 51, 51, 57, 57, 57, 73, 73, 87, 87, 87, 91, 91, 94, 94, 94, 117, 117, 117, 130, 155, 173, 173, 173, 174, 174, 174, 174, 203, 235, 235, 250, 250, 250, 254, 255, 258, 258, 276], "ζ = 1/4*": [20, 20, 47, 49, 51, 51, 61, 61, 68, 68, 69, 89, 89, 89, 91, 93, 93, 98, 98, 112, 115, 115, 132, 145, 172, 174, 174, 175, 175, 182, 182, 210, 231, 231, 240, 248, 248, 252, 252, 254, 257, 274], "ζ = 1/2": [30, 30, 46, 47, 47, 63, 63, 68, 68, 74, 78, 82, 90, 90, 91, 96, 96, 100, 100, 112, 113, 113, 130, 136, 172, 174, 174, 176, 176, 198, 198, 220, 220, 220, 227, 245, 245, 248, 248, 252, 258, 274]}}, "density_of_states": {"bin_width_cm-1": 20, "percent_of_modes": [0, 4, 10, 12, 18, 9, 4, 0, 11, 5, 4, 7, 13, 3]}, "mean_frequency_cm-1": 140, "mean_frequency_by_element_cm-1": {"Mg": 225, "Sc": 182, "Te": 98}, "debye_temperature_of_the_mean_frequency_K": 269, "widest_gap_cm-1": 17, "branch_groups": [{"branches": 22, "range_cm-1": [0, 117], "kinetic_energy_percent": {"Te": 88}}, {"branches": 2, "range_cm-1": [128, 155], "kinetic_energy_percent": {"Te": 93}}, {"branches": 18, "range_cm-1": [172, 276], "kinetic_energy_percent": {"Sc": 56, "Mg": 28, "Te": 15}}], "zero_point_energy_meV_per_atom": 26.1, "vibrational_free_energy_meV_per_atom": {"50 K": 25, "100 K": 19, "200 K": -5, "298 K": -41, "600 K": -193, "1000 K": -455}, "vibrational_entropy_J_per_K_mol_atoms": {"50 K": 6.3, "100 K": 15.9, "200 K": 30.0, "298 K": 39.3, "600 K": 56.3, "1000 K": 69.0}, "isochoric_heat_capacity_J_per_K_mol_atoms": {"50 K": 10.1, "100 K": 17.6, "200 K": 22.5, "298 K": 23.8, "600 K": 24.6, "1000 K": 24.8}, "isochoric_specific_heat_at_298_K_J_per_g_K": 0.267, "mean_on_site_force_constant_N_per_m": {"Mg": 78, "Sc": 96, "Te": 91}, "rms_displacement_along_one_axis_at_298_K_Å": {"Mg": 0.122, "Sc": 0.119, "Te": 0.113}, "rms_displacement_along_one_axis_at_0_K_Å": {"Mg": 0.061, "Sc": 0.052, "Te": 0.041}}, "ground_state": {"method": "r²SCAN+rVV10", "program": "dft", "energy_above_hull_meV_per_atom": 8, "magnetic_order": "none"}, "notes_on_the_results": {"notes": ["The zone's boundary is listed only where a wave doubles the cell. The softest mode there has 83% of its kinetic energy on Te and 15% on Sc, and moves the atoms mostly across the wavevector. Te moves furthest."]}, "run_times": {"this_property": ["r²SCAN+rVV10 single point (14 atoms, 128 k-points): 22 s on 4 vCPUs (AMD EPYC).", "r²SCAN+rVV10 single point, 14 runs: from 24 s (14 atoms, 128 k-points) to 2.5 min (28 atoms, 64 k-points) on 16 vCPUs, summing to 15 min.", "r²SCAN DFPT permittivity and Born charges with their ground state (14 atoms, 5×5×5 k-mesh, further k-points of its own for the field's response): 1.9 min on 4 vCPUs (AMD EPYC).", "phonopy, phonon spectrum and thermal properties from given force constants (14 atoms): 3 s on 4 vCPUs (Intel Xeon).", "phonopy, phonon density of states from given force constants (14 atoms): 2 s on 4 vCPUs (Intel Xeon).", "phonopy, phonon dispersion from given force constants (14 atoms): 2 s on 4 vCPUs (Intel Xeon).", "Together these used 4.0 vCPU-hours."]}}